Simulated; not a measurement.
{"formula": "Ti6ON", "space_group": "P-31c", "property": "orbital make-up of the electronic states", "method": {"name": "r²SCAN, with Löwdin's projections of the states", "program": "our DFT code", "known_error": "In our tests on 61 crystals, our DFT code and VASP agreed within 0.05 eV on a centre and 1 point on a share nine times in ten, but another choice of orbitals often changes a share by 10 to 60% of itself, and typically moves a centre by 0.1 eV, or by 0.3 for an early metal's d and 0.7 for a metal's p."}, "notes": ["Our DFT code projects the states on free atoms' orbitals, made orthogonal by Löwdin's method, and our own script averages over energy, so counts and shares are approximate.", "A shell's centre is the mean energy of the middle 80% of its filled states, over all its element's atoms, and its marks are the means around their 10% and 90% points. Its count includes its share of the bonds, so a formally empty shell has one too.", "What a shell has below the lowest energy that is counted, as in the 2s bands of N, O and F, is left out, so its count can be short.", "Energies are from the Fermi level, and states are counted down to −12 eV. A shell may have gaps between its marks, so its centre is a mean and needn't be a level. Weight in a distant band can pull a mark far out, and the centre too.", "Densities of states are of both spins, and are converged to about 5%, except beside narrow peaks and in dips. Those at the Fermi level are averaged over about 0.1 eV, so beside a steep edge they take in its tail.", "The rest of the states lies in shells that aren't named, such as most elements' outer s, or in no orbital, as between the atoms. Most metals' empty p shells aren't projected on, so their neighbours' counts and shares take in part of that weight."], "structure": {"cell": {"a": 5.15, "c": 9.47}, "sites": [["Ti", "12i", 0.0071, 0.3307, 0.1195], ["O", "2c", "1/3", "2/3", 0.25], ["N", "2a", 0, 0, 0.25]], "relaxed_in": "r²SCAN", "starting_structure": "a calculated one, made by putting other elements into a structure from the Materials Project or the Crystallography Open Database and relaxing it with the learned potential PET-OMat"}, "values": {"filled_shells": {"Ti 3d": {"electrons_per_atom": 2.8, "centre_eV": -1.42, "lower_mark_eV": -5.1, "upper_mark_eV": -0.4}, "O 2p": {"electrons_per_atom": 4.9, "centre_eV": -7.35, "lower_mark_eV": -7.5, "upper_mark_eV": -5.8}, "N 2p": {"electrons_per_atom": 4.2, "centre_eV": -5.19, "lower_mark_eV": -5.7, "upper_mark_eV": -3.3}}, "states_at_the_fermi_level_per_eV_per_atom": 0.48, "mean_states_per_eV_per_atom_in_ranges_from_the_fermi_level": {"−1.5 to 0 eV": 1.08, "−0.3 to 0 eV": 0.46, "0 to 0.3 eV": 0.49, "0 to 1.5 eV": 0.79}, "shares_at_the_fermi_level_percent": {"Ti 3d": 93, "N 2p": 1, "O 2p": 1, "the rest": 6}, "states_at_the_fermi_level_per_eV_per_atom_of_its_element": {"Ti 3d": 0.6, "O 2p": 0.024, "N 2p": 0.031}}, "ground_state": {"method": "r²SCAN", "program": "our DFT code", "energy_above_hull_meV_per_atom": 15, "magnetic_order": "none"}, "notes_on_the_results": {"notes": ["Within 1.5 eV of the Fermi level the density of states, per eV and atom and averaged over about 0.1 eV, is highest (1.41) at −1.25 eV. It stays above half of that from −1.73 to −0.28 eV. Within 1.5 eV of the Fermi level it is lowest (0.44) at −0.15 eV."]}, "run_times": {"this_property": ["Our DFT code, r²SCAN single point with density of states (16 atoms, 256 k-points, 1,575-point k-mesh for the density of states): 20 s on 16 vCPUs (AMD EPYC)."]}}